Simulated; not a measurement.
{"material": "amorphous Al₀.₆Er₀.₄O₁.₅ on GaN", "family": "amorphous insulators on GaN and silicon carbide", "design": {"channel": "GaN", "host": "Al", "guest": "Er", "share": 0.4, "nitrogen": 0}, "what": "one periodic stack of amorphous Al₀.₆Er₀.₄O₁.₅ and GaN(0001), with two interfaces", "formula": "Al29Er19Ga120H18N120O81", "method": "Quenched from the melt with the learned potential PET-MAD, and partly relaxed in r²SCAN (our DFT code) with the channel's inner planes held. The barriers use this stack's line-up, HSE06 edges for the channel, and dielectric-dependent PBE0 edges for the vibrating glass. The channel is two mirrored halves, whose backs are capped with hydrogen and face each other across a gap.", "check_against_measurements": {"summary": "Barriers for holes were compared with 18 photoemission values from three groups, mostly of simple oxides on GaN. A change of insulator within one group's values was 0.63 eV off, against 1.03 eV for predicting no change, but among the metal oxides alone it was hardly better than predicting no change. Barriers for electrons failed the same check (1.6 eV off, no better than no change), and oxynitrides, the interface's own dipole and the other properties are unchecked.", "properties": {"barrier for holes": {"bar": "missed, with an error in a change of 0.63 eV, where 0.5 was allowed and predicting no change gives 1.03", "least_change_taken_as_resolved": "0.65 eV"}}, "failed": {"barrier for electrons": "an error in a change of 1.63 eV, against a bar of 0.50 and 1.60 for predicting no change"}}, "known_limit": "Against 12 measured cases on GaN and SiC, ten of this method's conduction edges were within about 0.8 eV, as often high as low. MgO's was about 3 eV too low, and that of an oxide of Al and Ti 1.5 eV too high. So a change in the barrier for electrons between insulators was no better than predicting none. Where our DFT code holds a lanthanide's 4f shell in the core, it uses pslibrary's PAW files with an added f projector. That projector was set by agreement with VASP, so a repeat in VASP isn't wholly independent.", "caveats": ["The learned potential treated Er as Y. DFT has Er with its 4f shell in the core, so the edges leave out any 4f levels.", "By our own rule, a cell is partly crystallised if its cations' strongest Bragg peak is over half a perfect crystal's. Glassy ones have 0.15 to 0.4 of it, and some lie between.", "The hybrid's gaps of these glasses can miss those of real films by about 2 eV either way. Silica's is 9.9 eV against a measured 8.9 (Afanas'ev and Stesmans, 2000), and MgO's barriers on GaN are 2.3 eV for holes and 0.1 for electrons, against a measured 1.2 and 2.8 (Supardan and colleagues, 2019)."], "against_photoemission": "This very pair wasn't compared. In the check's Al₂O₃ on GaN, the insulator's conduction edge over the channel's valence edge is 0.13 eV above the median of 3 series of measurements (whose values span 0.8 eV), and the barrier for holes is within 0.1 eV of the median of 2 series of measurements (whose values span 0.8 eV). In the check's Al₀.₆₄Ti₀.₃₆O₁.₆₈ on GaN, the insulator's conduction edge over the channel's valence edge is 1.55 eV above one group's measured value, and the barrier for holes is 0.66 eV above one group's measured value. This design may miss by another amount.", "quench_ps": 13.8, "partly_crystallised": false, "strongest_bragg_peak_of_the_cations": 0.253, "barriers_ev": {"electrons": 1.953, "holes": 1.436}, "r2scan_gap_at_one_k_point_ev": 2.415, "largest_force_left_ev_angstrom": 0.14, "structure_from_learned_potential": {"lattice_angstrom": [[9.567, 5.524, 0.0], [-9.567, 5.524, 0.0], [0.0, 0.0, 46.523]], "sites_fractional": [["Ga", 0.9995, 0.5004, 0.6029], ["Ga", 0.1703, 0.8345, 0.604], ["Ga", 0.0044, 0.0007, 0.601], ["Ga", 0.1668, 0.3326, 0.6041], ["Ga", 0.3358, 0.6719, 0.6048], ["Ga", 0.3295, 0.1664, 0.6047], ["Ga", 0.5026, 0.5054, 0.603], ["Ga", 0.668, 0.842, 0.6009], ["Ga", 0.4998, 0.0073, 0.6031], ["Ga", 0.6653, 0.3347, 0.6012], ["Ga", 0.8372, 0.6712, 0.6012], ["Ga", 0.8346, 0.1694, 0.6012], ["N", 0.1669, 0.6665, 0.5899], ["N", 0.3306, 0.0028, 0.5893], ["N", 0.1679, 0.1703, 0.5887], ["N", 0.3343, 0.5029, 0.5908], ["N", 0.4994, 0.8376, 0.5893], ["N", 0.4982, 0.3356, 0.5899], ["N", 0.6686, 0.6723, 0.5892], ["N", 0.8376, 0.0045, 0.5887], ["N", 0.6686, 0.1701, 0.5882], ["N", 0.8341, 0.5028, 0.5891], ["N", 0.0039, 0.8336, 0.5881], ["N", 0.0022, 0.3354, 0.5891], ["Ga", 0.1669, 0.667, 0.5478], ["Ga", 0.3324, 0.0005, 0.5476], ["Ga", 0.1677, 0.1679, 0.5472], ["Ga", 0.3332, 0.5005, 0.548], ["Ga", 0.499, 0.8336, 0.5474], ["Ga", 0.499, 0.3331, 0.5475], ["Ga", 0.6667, 0.667, 0.547], ["Ga", 0.8342, 0.0007, 0.5466], ["Ga", 0.6664, 0.1665, 0.5467], ["Ga", 0.8339, 0.5004, 0.5469], ["Ga", 0.0014, 0.8335, 0.5467], ["Ga", 0.0008, 0.3337, 0.5472], ["N", 0.0, 0.5, 0.5335], ["N", 0.1667, 0.8333, 0.5335], ["N", 0.0, 0.0, 0.5335], ["N", 0.1667, 0.3333, 0.5335], ["N", 0.3333, 0.6667, 0.5335], ["N", 0.3333, 0.1667, 0.5335], ["N", 0.5, 0.5, 0.5335], ["N", 0.6667, 0.8333, 0.5335], ["N", 0.5, 0.0, 0.5335], ["N", 0.6667, 0.3333, 0.5335], ["N", 0.8333, 0.6667, 0.5335], ["N", 0.8333, 0.1667, 0.5335], ["Ga", 0.0, 0.5, 0.4914], ["Ga", 0.1667, 0.8333, 0.4914], ["Ga", 0.0, 0.0, 0.4914], ["Ga", 0.1667, 0.3333, 0.4914], ["Ga", 0.3333, 0.6667, 0.4914], ["Ga", 0.3333, 0.1667, 0.4914], ["Ga", 0.5, 0.5, 0.4914], ["Ga", 0.6667, 0.8333, 0.4914], ["Ga", 0.5, 0.0, 0.4914], ["Ga", 0.6667, 0.3333, 0.4914], ["Ga", 0.8333, 0.6667, 0.4914], ["Ga", 0.8333, 0.1667, 0.4914], ["N", 0.1667, 0.6667, 0.4777], ["N", 0.3333, 1.0, 0.4777], ["N", 0.1667, 0.1667, 0.4777], ["N", 0.3333, 0.5, 0.4777], ["N", 0.5, 0.8333, 0.4777], ["N", 0.5, 0.3333, 0.4777], ["N", 0.6667, 0.6667, 0.4777], ["N", 0.8333, 1.0, 0.4777], ["N", 0.6667, 0.1667, 0.4777], ["N", 0.8333, 0.5, 0.4777], ["N", 0.0, 0.8333, 0.4777], ["N", 1.0, 0.3333, 0.4777], ["Ga", 0.1667, 0.6667, 0.4356], ["Ga", 0.3333, 1.0, 0.4356], ["Ga", 0.1667, 0.1667, 0.4356], ["Ga", 0.3333, 0.5, 0.4356], ["Ga", 0.5, 0.8333, 0.4356], ["Ga", 0.5, 0.3333, 0.4356], ["Ga", 0.6667, 0.6667, 0.4356], ["Ga", 0.8333, 1.0, 0.4356], ["Ga", 0.6667, 0.1667, 0.4356], ["Ga", 0.8333, 0.5, 0.4356], ["Ga", 0.0, 0.8333, 0.4356], ["Ga", 1.0, 0.3333, 0.4356], ["N", 0.0, 0.5, 0.4219], ["N", 0.1667, 0.8333, 0.4219], ["N", 0.0, 0.0, 0.4219], ["N", 0.1667, 0.3333, 0.4219], ["N", 0.3333, 0.6667, 0.4219], ["N", 0.3333, 0.1667, 0.4219], ["N", 0.5, 0.5, 0.4219], ["N", 0.6667, 0.8333, 0.4219], ["N", 0.5, 0.0, 0.4219], ["N", 0.6667, 0.3333, 0.4219], ["N", 0.8333, 0.6667, 0.4219], ["N", 0.8333, 0.1667, 0.4219], ["Ga", 0.0, 0.5, 0.3798], ["Ga", 0.1667, 0.8333, 0.3798], ["Ga", 0.0, 0.0, 0.3798], ["Ga", 0.1667, 0.3333, 0.3798], ["Ga", 0.3333, 0.6667, 0.3798], ["Ga", 0.3333, 0.1667, 0.3798], ["Ga", 0.5, 0.5, 0.3798], ["Ga", 0.6667, 0.8333, 0.3798], ["Ga", 0.5, 0.0, 0.3798], ["Ga", 0.6667, 0.3333, 0.3798], ["Ga", 0.8333, 0.6667, 0.3798], ["Ga", 0.8333, 0.1667, 0.3798], ["N", 0.1667, 0.6667, 0.366], ["N", 0.3333, 1.0, 0.366], ["N", 0.1667, 0.1667, 0.366], ["N", 0.3333, 0.5, 0.366], ["N", 0.5, 0.8333, 0.366], ["N", 0.5, 0.3333, 0.366], ["N", 0.6667, 0.6667, 0.366], ["N", 0.8333, 1.0, 0.366], ["N", 0.6667, 0.1667, 0.366], ["N", 0.8333, 0.5, 0.366], ["N", 0.0, 0.8333, 0.366], ["N", 1.0, 0.3333, 0.366], ["H", 0.3333, 1.0, 0.3441], ["H", 0.1667, 0.1667, 0.3441], ["H", 0.3333, 0.5, 0.3441], ["H", 0.5, 0.8333, 0.3441], ["H", 0.6667, 0.6667, 0.3441], ["H", 0.6667, 0.1667, 0.3441], ["H", 0.8333, 0.5, 0.3441], ["H", 0.0, 0.8333, 0.3441], ["H", 1.0, 0.3333, 0.3441], ["Ga", 0.0015, 0.4971, 0.0013], ["Ga", 0.1787, 0.8361, 0.0002], ["Ga", 0.9992, 0.0013, 0.0019], ["Ga", 0.1703, 0.3304, 0.0023], ["Ga", 0.3292, 0.6613, 0.0006], ["Ga", 0.3335, 0.1654, 0.0019], ["Ga", 0.5078, 0.507, 0.9986], ["Ga", 0.6607, 0.8337, 0.9977], ["Ga", 0.5054, 0.007, 0.9984], ["Ga", 0.6667, 0.3353, 0.9997], ["Ga", 0.8442, 0.6716, 0.0002], ["Ga", 0.8358, 0.1664, 0.0005], ["N", 0.1653, 0.6641, 0.0151], ["N", 0.3397, 0.0022, 0.0143], ["N", 0.1661, 0.1635, 0.0154], ["N", 0.3398, 0.5003, 0.0142], ["N", 0.496, 0.834, 0.0128], ["N", 0.5014, 0.337, 0.0132], ["N", 0.6758, 0.6735, 0.0124], ["N", 0.8295, 0.9965, 0.0135], ["N", 0.67, 0.1707, 0.014], ["N", 0.835, 0.501, 0.013], ["N", 0.0092, 0.8379, 0.0138], ["N", 0.001, 0.3322, 0.0146], ["Ga", 0.1667, 0.6665, 0.0563], ["Ga", 0.3345, 0.9998, 0.056], ["Ga", 0.1665, 0.1661, 0.0567], ["Ga", 0.3348, 0.5005, 0.0559], ["Ga", 0.4996, 0.8339, 0.0551], ["Ga", 0.5004, 0.3344, 0.0555], ["Ga", 0.6678, 0.668, 0.055], ["Ga", 0.832, 0.999, 0.0556], ["Ga", 0.6666, 0.1668, 0.0556], ["Ga", 0.8333, 0.4998, 0.0557], ["Ga", 0.0016, 0.8339, 0.0558], ["Ga", 0.9997, 0.333, 0.0562], ["N", 0.0, 0.5, 0.0696], ["N", 0.1667, 0.8333, 0.0696], ["N", 0.0, 0.0, 0.0696], ["N", 0.1667, 0.3333, 0.0696], ["N", 0.3333, 0.6667, 0.0696], ["N", 0.3333, 0.1667, 0.0696], ["N", 0.5, 0.5, 0.0696], ["N", 0.6667, 0.8333, 0.0696], ["N", 0.5, 0.0, 0.0696], ["N", 0.6667, 0.3333, 0.0696], ["N", 0.8333, 0.6667, 0.0696], ["N", 0.8333, 0.1667, 0.0696], ["Ga", 0.0, 0.5, 0.1116], ["Ga", 0.1667, 0.8333, 0.1116], ["Ga", 0.0, 0.0, 0.1116], ["Ga", 0.1667, 0.3333, 0.1116], ["Ga", 0.3333, 0.6667, 0.1116], ["Ga", 0.3333, 0.1667, 0.1116], ["Ga", 0.5, 0.5, 0.1116], ["Ga", 0.6667, 0.8333, 0.1116], ["Ga", 0.5, 0.0, 0.1116], ["Ga", 0.6667, 0.3333, 0.1116], ["Ga", 0.8333, 0.6667, 0.1116], ["Ga", 0.8333, 0.1667, 0.1116], ["N", 0.1667, 0.6667, 0.1254], ["N", 0.3333, 1.0, 0.1254], ["N", 0.1667, 0.1667, 0.1254], ["N", 0.3333, 0.5, 0.1254], ["N", 0.5, 0.8333, 0.1254], ["N", 0.5, 0.3333, 0.1254], ["N", 0.6667, 0.6667, 0.1254], ["N", 0.8333, 1.0, 0.1254], ["N", 0.6667, 0.1667, 0.1254], ["N", 0.8333, 0.5, 0.1254], ["N", 0.0, 0.8333, 0.1254], ["N", 1.0, 0.3333, 0.1254], ["Ga", 0.1667, 0.6667, 0.1675], ["Ga", 0.3333, 1.0, 0.1675], ["Ga", 0.1667, 0.1667, 0.1675], ["Ga", 0.3333, 0.5, 0.1675], ["Ga", 0.5, 0.8333, 0.1675], ["Ga", 0.5, 0.3333, 0.1675], ["Ga", 0.6667, 0.6667, 0.1675], ["Ga", 0.8333, 1.0, 0.1675], ["Ga", 0.6667, 0.1667, 0.1675], ["Ga", 0.8333, 0.5, 0.1675], ["Ga", 0.0, 0.8333, 0.1675], ["Ga", 1.0, 0.3333, 0.1675], ["N", 0.0, 0.5, 0.1812], ["N", 0.1667, 0.8333, 0.1812], ["N", 0.0, 0.0, 0.1812], ["N", 0.1667, 0.3333, 0.1812], ["N", 0.3333, 0.6667, 0.1812], ["N", 0.3333, 0.1667, 0.1812], ["N", 0.5, 0.5, 0.1812], ["N", 0.6667, 0.8333, 0.1812], ["N", 0.5, 0.0, 0.1812], ["N", 0.6667, 0.3333, 0.1812], ["N", 0.8333, 0.6667, 0.1812], ["N", 0.8333, 0.1667, 0.1812], ["Ga", 0.0, 0.5, 0.2233], ["Ga", 0.1667, 0.8333, 0.2233], ["Ga", 0.0, 0.0, 0.2233], ["Ga", 0.1667, 0.3333, 0.2233], ["Ga", 0.3333, 0.6667, 0.2233], ["Ga", 0.3333, 0.1667, 0.2233], ["Ga", 0.5, 0.5, 0.2233], ["Ga", 0.6667, 0.8333, 0.2233], ["Ga", 0.5, 0.0, 0.2233], ["Ga", 0.6667, 0.3333, 0.2233], ["Ga", 0.8333, 0.6667, 0.2233], ["Ga", 0.8333, 0.1667, 0.2233], ["N", 0.1667, 0.6667, 0.2371], ["N", 0.3333, 1.0, 0.2371], ["N", 0.1667, 0.1667, 0.2371], ["N", 0.3333, 0.5, 0.2371], ["N", 0.5, 0.8333, 0.2371], ["N", 0.5, 0.3333, 0.2371], ["N", 0.6667, 0.6667, 0.2371], ["N", 0.8333, 1.0, 0.2371], ["N", 0.6667, 0.1667, 0.2371], ["N", 0.8333, 0.5, 0.2371], ["N", 0.0, 0.8333, 0.2371], ["N", 1.0, 0.3333, 0.2371], ["H", 0.3333, 1.0, 0.259], ["H", 0.1667, 0.1667, 0.259], ["H", 0.3333, 0.5, 0.259], ["H", 0.5, 0.8333, 0.259], ["H", 0.6667, 0.6667, 0.259], ["H", 0.6667, 0.1667, 0.259], ["H", 0.8333, 0.5, 0.259], ["H", 0.0, 0.8333, 0.259], ["H", 1.0, 0.3333, 0.259], ["O", 0.3202, 0.897, 0.8898], ["Er", 0.6037, 0.6179, 0.7297], ["Al", 0.6965, 0.1585, 0.7105], ["O", 0.327, 0.6776, 0.6443], ["Al", 0.0128, 0.835, 0.6553], ["Al", 0.6873, 0.1906, 0.9465], ["O", 0.1253, 0.3471, 0.7106], ["O", 0.6402, 0.0142, 0.6877], ["O", 0.2397, 0.5828, 0.7539], ["Al", 0.1595, 0.4634, 0.949], ["Er", 0.8281, 0.8163, 0.7862], ["O", 0.9323, 0.3319, 0.8488], ["O", 0.6204, 0.8199, 0.9586], ["O", 0.818, 0.1675, 0.6421], ["O", 0.5909, 0.9397, 0.9051], ["O", 0.9355, 0.6317, 0.7056], ["O", 0.8962, 0.0285, 0.6851], ["O", 0.5457, 0.5348, 0.6432], ["O", 0.5472, 0.5276, 0.9591], ["Al", 0.1824, 0.8948, 0.7808], ["Al", 0.1659, 0.1036, 0.9424], ["O", 0.4748, 0.6857, 0.8594], ["Er", 0.1549, 0.4496, 0.8249], ["Al", 0.7576, 0.0113, 0.6634], ["O", 0.3167, 0.1535, 0.9629], ["O", 0.3292, 0.2725, 0.7007], ["O", 0.975, 0.462, 0.6428], ["Er", 0.4512, 0.2502, 0.7416], ["Er", 0.7921, 0.0191, 0.9229], ["O", 0.6564, 0.3216, 0.9597], ["Er", 0.6566, 0.9453, 0.7511], ["O", 0.0061, 0.3052, 0.7923], ["O", 0.3036, 0.383, 0.8126], ["O", 0.5266, 0.4264, 0.8433], ["Al", 0.9723, 0.0037, 0.8678], ["O", 0.5531, 0.9398, 0.8394], ["Al", 0.1062, 0.7721, 0.7127], ["O", 0.1561, 0.3175, 0.9637], ["O", 0.5281, 0.0315, 0.9583], ["O", 0.0216, 0.5054, 0.9598], ["Al", 0.8138, 0.3204, 0.6541], ["O", 0.027, 0.9882, 0.6397], ["Er", 0.8732, 0.134, 0.8222], ["Er", 0.9949, 0.358, 0.7492], ["Al", 0.0511, 0.672, 0.948], ["O", 0.572, 0.3084, 0.7819], ["O", 0.5293, 0.7067, 0.766], ["Al", 0.6149, 0.4221, 0.8745], ["O", 0.0983, 0.9387, 0.9223], ["O", 0.4455, 0.9048, 0.7737], ["O", 0.6251, 0.4314, 0.7102], ["O", 0.1482, 0.7907, 0.7508], ["O", 0.8149, 0.1559, 0.9614], ["O", 0.0514, 0.9183, 0.7974], ["O", 0.9119, 0.6986, 0.9609], ["Er", 0.5053, 0.3433, 0.6663], ["Al", 0.2991, 0.397, 0.7194], ["O", 0.2048, 0.8126, 0.9615], ["Al", 0.8044, 0.3788, 0.8365], ["O", 0.3153, 0.6536, 0.8098], ["O", 0.7141, 0.7299, 0.6899], ["O", 0.7811, 0.799, 0.9222], ["Al", 0.4407, 0.558, 0.8844], ["Al", 0.7476, 0.4508, 0.7773], ["O", 0.0727, 0.9115, 0.8652], ["O", 0.8443, 0.7039, 0.6415], ["O", 0.3254, 0.1924, 0.6437], ["Al", 0.8673, 0.8775, 0.7037], ["Er", 0.4796, 0.3286, 0.9338], ["O", 0.4079, 0.4221, 0.7496], ["O", 0.4397, 0.8325, 0.7225], ["Al", 0.344, 0.3107, 0.8415], ["O", 0.0505, 0.6827, 0.9102], ["Al", 0.803, 0.4699, 0.713], ["O", 0.1551, 0.8199, 0.644], ["Al", 0.3759, 0.7152, 0.776], ["Al", 0.5999, 0.6759, 0.9353], ["O", 0.1192, 0.4132, 0.9129], ["Al", 0.3121, 0.6576, 0.721], ["Er", 0.5141, 0.5308, 0.7989], ["O", 0.1557, 0.3241, 0.644], ["O", 0.2581, 0.2385, 0.9178], ["Er", 0.5786, 0.0972, 0.879], ["O", 0.8309, 0.4231, 0.7475], ["O", 0.9946, 0.0035, 0.9609], ["O", 0.284, 0.3868, 0.8706], ["O", 0.6753, 0.3387, 0.6413], ["O", 0.1886, 0.6647, 0.6983], ["O", 0.8092, 0.158, 0.7367], ["O", 0.7969, 0.8493, 0.7388], ["Al", 0.6878, 0.699, 0.6536], ["O", 0.7964, 0.9463, 0.8594], ["O", 0.4465, 0.6457, 0.9164], ["Er", 0.4155, 0.8242, 0.9336], ["O", 0.2777, 0.9334, 0.7062], ["O", 0.7102, 0.589, 0.7699], ["O", 0.3001, 0.6233, 0.9617], ["O", 0.7868, 0.46, 0.8681], ["O", 0.1486, 0.5862, 0.8603], ["O", 0.5404, 0.1152, 0.7288], ["Er", 0.4744, 0.0964, 0.8061], ["Al", 0.1574, 0.2887, 0.8983], ["O", 0.669, 0.7298, 0.8194], ["O", 0.2533, 0.9011, 0.8168], ["Er", 0.3797, 0.8749, 0.6718], ["O", 0.3884, 0.567, 0.7041], ["O", 0.3251, 0.0506, 0.765], ["O", 0.7542, 0.2131, 0.9109], ["O", 0.6592, 0.209, 0.8345], ["O", 0.5302, 0.2601, 0.8934], ["O", 0.0255, 0.8833, 0.6927], ["Er", 0.9775, 0.468, 0.8886], ["Al", 0.3776, 0.9476, 0.7384], ["O", 0.0005, 0.1223, 0.8963], ["Er", 0.164, 0.5018, 0.6674], ["Al", 0.1523, 0.9985, 0.8303], ["Al", 0.628, 0.8258, 0.8444], ["O", 0.6868, 0.8531, 0.6415], ["O", 0.8505, 0.4842, 0.807], ["Er", 0.3277, 0.7784, 0.8477], ["Er", 0.1339, 0.1556, 0.6719], ["Al", 0.9338, 0.8427, 0.9402], ["O", 0.3246, 0.1457, 0.8344], ["Al", 0.1454, 0.8581, 0.8947], ["O", 0.0571, 0.1037, 0.837], ["O", 0.7922, 0.3229, 0.6919], ["O", 0.567, 0.5158, 0.8994], ["O", 0.777, 0.9834, 0.7895], ["O", 0.492, 0.0232, 0.6409]]}, "structure_after_r2scan": {"lattice_angstrom": [[9.567, 5.524, 0.0], [-9.567, 5.524, 0.0], [0.0, 0.0, 46.523]], "sites_fractional": [["Ga", 0.9972, 0.4985, 0.6034], ["Ga", 0.1678, 0.8324, 0.6043], ["Ga", 0.0031, 0.9992, 0.6012], ["Ga", 0.1642, 0.3306, 0.6045], ["Ga", 0.3331, 0.6692, 0.6051], ["Ga", 0.3279, 0.1655, 0.605], ["Ga", 0.5007, 0.5027, 0.6035], ["Ga", 0.6657, 0.8392, 0.6015], ["Ga", 0.4969, 0.004, 0.6033], ["Ga", 0.6623, 0.3327, 0.6019], ["Ga", 0.8346, 0.6698, 0.6018], ["Ga", 0.8318, 0.1673, 0.602], ["N", 0.1646, 0.6643, 0.5901], ["N", 0.3283, 0.0014, 0.5894], ["N", 0.1662, 0.1691, 0.5888], ["N", 0.3326, 0.5006, 0.5911], ["N", 0.4976, 0.8347, 0.5895], ["N", 0.4967, 0.3343, 0.5899], ["N", 0.6664, 0.6703, 0.5894], ["N", 0.8354, 0.0026, 0.5893], ["N", 0.6664, 0.1685, 0.5886], ["N", 0.8319, 0.5013, 0.5897], ["N", 0.0015, 0.8316, 0.5883], ["N", 0.9994, 0.3333, 0.5894], ["Ga", 0.1666, 0.6667, 0.5479], ["Ga", 0.3321, 0.0003, 0.5478], ["Ga", 0.1675, 0.1678, 0.5474], ["Ga", 0.3329, 0.5002, 0.5483], ["Ga", 0.4988, 0.8333, 0.5475], ["Ga", 0.4988, 0.333, 0.5477], ["Ga", 0.6665, 0.6669, 0.5472], ["Ga", 0.834, 0.0007, 0.547], ["Ga", 0.6662, 0.1665, 0.547], ["Ga", 0.8336, 0.5002, 0.5473], ["Ga", 0.001, 0.8331, 0.5469], ["Ga", 0.0005, 0.3335, 0.5475], ["N", 0.0, 0.5, 0.5335], ["N", 0.1667, 0.8333, 0.5335], ["N", 0.0, 0.0, 0.5335], ["N", 0.1667, 0.3333, 0.5335], ["N", 0.3333, 0.6667, 0.5335], ["N", 0.3333, 0.1667, 0.5335], ["N", 0.5, 0.5, 0.5335], ["N", 0.6667, 0.8333, 0.5335], ["N", 0.5, 0.0, 0.5335], ["N", 0.6667, 0.3333, 0.5335], ["N", 0.8333, 0.6667, 0.5335], ["N", 0.8333, 0.1667, 0.5335], ["Ga", 0.0, 0.5, 0.4914], ["Ga", 0.1667, 0.8333, 0.4914], ["Ga", 0.0, 0.0, 0.4914], ["Ga", 0.1667, 0.3333, 0.4914], ["Ga", 0.3333, 0.6667, 0.4914], ["Ga", 0.3333, 0.1667, 0.4914], ["Ga", 0.5, 0.5, 0.4914], ["Ga", 0.6667, 0.8333, 0.4914], ["Ga", 0.5, 0.0, 0.4914], ["Ga", 0.6667, 0.3333, 0.4914], ["Ga", 0.8333, 0.6667, 0.4914], ["Ga", 0.8333, 0.1667, 0.4914], ["N", 0.1667, 0.6667, 0.4777], ["N", 0.3333, 1.0, 0.4777], ["N", 0.1667, 0.1667, 0.4777], ["N", 0.3333, 0.5, 0.4777], ["N", 0.5, 0.8333, 0.4777], ["N", 0.5, 0.3333, 0.4777], ["N", 0.6667, 0.6667, 0.4777], ["N", 0.8333, 1.0, 0.4777], ["N", 0.6667, 0.1667, 0.4777], ["N", 0.8333, 0.5, 0.4777], ["N", 0.0, 0.8333, 0.4777], ["N", 1.0, 0.3333, 0.4777], ["Ga", 0.1667, 0.6667, 0.4356], ["Ga", 0.3333, 1.0, 0.4356], ["Ga", 0.1667, 0.1667, 0.4356], ["Ga", 0.3333, 0.5, 0.4356], ["Ga", 0.5, 0.8333, 0.4356], ["Ga", 0.5, 0.3333, 0.4356], ["Ga", 0.6667, 0.6667, 0.4356], ["Ga", 0.8333, 1.0, 0.4356], ["Ga", 0.6667, 0.1667, 0.4356], ["Ga", 0.8333, 0.5, 0.4356], ["Ga", 0.0, 0.8333, 0.4356], ["Ga", 1.0, 0.3333, 0.4356], ["N", 0.0, 0.5, 0.4219], ["N", 0.1667, 0.8333, 0.4219], ["N", 0.0, 0.0, 0.4219], ["N", 0.1667, 0.3333, 0.4219], ["N", 0.3333, 0.6667, 0.4219], ["N", 0.3333, 0.1667, 0.4219], ["N", 0.5, 0.5, 0.4219], ["N", 0.6667, 0.8333, 0.4219], ["N", 0.5, 0.0, 0.4219], ["N", 0.6667, 0.3333, 0.4219], ["N", 0.8333, 0.6667, 0.4219], ["N", 0.8333, 0.1667, 0.4219], ["Ga", 0.0, 0.5, 0.3798], ["Ga", 0.1667, 0.8333, 0.3798], ["Ga", 0.0, 0.0, 0.3798], ["Ga", 0.1667, 0.3333, 0.3798], ["Ga", 0.3333, 0.6667, 0.3798], ["Ga", 0.3333, 0.1667, 0.3798], ["Ga", 0.5, 0.5, 0.3798], ["Ga", 0.6667, 0.8333, 0.3798], ["Ga", 0.5, 0.0, 0.3798], ["Ga", 0.6667, 0.3333, 0.3798], ["Ga", 0.8333, 0.6667, 0.3798], ["Ga", 0.8333, 0.1667, 0.3798], ["N", 0.1667, 0.6667, 0.366], ["N", 0.3333, 1.0, 0.366], ["N", 0.1667, 0.1667, 0.366], ["N", 0.3333, 0.5, 0.366], ["N", 0.5, 0.8333, 0.366], ["N", 0.5, 0.3333, 0.366], ["N", 0.6667, 0.6667, 0.366], ["N", 0.8333, 1.0, 0.366], ["N", 0.6667, 0.1667, 0.366], ["N", 0.8333, 0.5, 0.366], ["N", 0.0, 0.8333, 0.366], ["N", 1.0, 0.3333, 0.366], ["H", 0.3333, 1.0, 0.3441], ["H", 0.1667, 0.1667, 0.3441], ["H", 0.3333, 0.5, 0.3441], ["H", 0.5, 0.8333, 0.3441], ["H", 0.6667, 0.6667, 0.3441], ["H", 0.6667, 0.1667, 0.3441], ["H", 0.8333, 0.5, 0.3441], ["H", 0.0, 0.8333, 0.3441], ["H", 1.0, 0.3333, 0.3441], ["Ga", 0.0002, 0.4956, 0.0008], ["Ga", 0.1775, 0.8333, 0.9998], ["Ga", 0.9998, 0.9997, 0.002], ["Ga", 0.1688, 0.329, 0.0016], ["Ga", 0.3276, 0.6579, 0.0003], ["Ga", 0.3335, 0.1635, 0.0018], ["Ga", 0.5072, 0.5046, 0.9983], ["Ga", 0.6579, 0.8304, 0.9975], ["Ga", 0.5034, 0.0038, 0.9987], ["Ga", 0.6654, 0.3317, 0.9991], ["Ga", 0.8434, 0.6699, 0.9997], ["Ga", 0.835, 0.1629, 0.999], ["N", 0.1643, 0.6617, 0.0149], ["N", 0.3382, 0.9997, 0.0143], ["N", 0.1665, 0.1631, 0.0152], ["N", 0.3392, 0.498, 0.0139], ["N", 0.4941, 0.8311, 0.0129], ["N", 0.5014, 0.3351, 0.0131], ["N", 0.6749, 0.6713, 0.0122], ["N", 0.8286, 0.9938, 0.013], ["N", 0.6697, 0.1679, 0.0136], ["N", 0.8334, 0.4989, 0.0126], ["N", 0.0083, 0.8353, 0.0137], ["N", 0.9989, 0.3298, 0.0141], ["Ga", 0.1666, 0.6662, 0.0561], ["Ga", 0.3342, 0.9995, 0.0559], ["Ga", 0.1668, 0.1664, 0.0565], ["Ga", 0.3348, 0.5001, 0.0557], ["Ga", 0.499, 0.8334, 0.0551], ["Ga", 0.5006, 0.3343, 0.0553], ["Ga", 0.6679, 0.6679, 0.0549], ["Ga", 0.8317, 0.999, 0.0553], ["Ga", 0.6669, 0.1667, 0.0553], ["Ga", 0.8331, 0.4997, 0.0554], ["Ga", 0.0016, 0.8336, 0.0557], ["Ga", 0.9992, 0.3326, 0.0558], ["N", 0.0, 0.5, 0.0696], ["N", 0.1667, 0.8333, 0.0696], ["N", 0.0, 0.0, 0.0696], ["N", 0.1667, 0.3333, 0.0696], ["N", 0.3333, 0.6667, 0.0696], ["N", 0.3333, 0.1667, 0.0696], ["N", 0.5, 0.5, 0.0696], ["N", 0.6667, 0.8333, 0.0696], ["N", 0.5, 0.0, 0.0696], ["N", 0.6667, 0.3333, 0.0696], ["N", 0.8333, 0.6667, 0.0696], ["N", 0.8333, 0.1667, 0.0696], ["Ga", 0.0, 0.5, 0.1116], ["Ga", 0.1667, 0.8333, 0.1116], ["Ga", 0.0, 0.0, 0.1116], ["Ga", 0.1667, 0.3333, 0.1116], ["Ga", 0.3333, 0.6667, 0.1116], ["Ga", 0.3333, 0.1667, 0.1116], ["Ga", 0.5, 0.5, 0.1116], ["Ga", 0.6667, 0.8333, 0.1116], ["Ga", 0.5, 0.0, 0.1116], ["Ga", 0.6667, 0.3333, 0.1116], ["Ga", 0.8333, 0.6667, 0.1116], ["Ga", 0.8333, 0.1667, 0.1116], ["N", 0.1667, 0.6667, 0.1254], ["N", 0.3333, 1.0, 0.1254], ["N", 0.1667, 0.1667, 0.1254], ["N", 0.3333, 0.5, 0.1254], ["N", 0.5, 0.8333, 0.1254], ["N", 0.5, 0.3333, 0.1254], ["N", 0.6667, 0.6667, 0.1254], ["N", 0.8333, 1.0, 0.1254], ["N", 0.6667, 0.1667, 0.1254], ["N", 0.8333, 0.5, 0.1254], ["N", 0.0, 0.8333, 0.1254], ["N", 1.0, 0.3333, 0.1254], ["Ga", 0.1667, 0.6667, 0.1675], ["Ga", 0.3333, 1.0, 0.1675], ["Ga", 0.1667, 0.1667, 0.1675], ["Ga", 0.3333, 0.5, 0.1675], ["Ga", 0.5, 0.8333, 0.1675], ["Ga", 0.5, 0.3333, 0.1675], ["Ga", 0.6667, 0.6667, 0.1675], ["Ga", 0.8333, 1.0, 0.1675], ["Ga", 0.6667, 0.1667, 0.1675], ["Ga", 0.8333, 0.5, 0.1675], ["Ga", 0.0, 0.8333, 0.1675], ["Ga", 1.0, 0.3333, 0.1675], ["N", 0.0, 0.5, 0.1812], ["N", 0.1667, 0.8333, 0.1812], ["N", 0.0, 0.0, 0.1812], ["N", 0.1667, 0.3333, 0.1812], ["N", 0.3333, 0.6667, 0.1812], ["N", 0.3333, 0.1667, 0.1812], ["N", 0.5, 0.5, 0.1812], ["N", 0.6667, 0.8333, 0.1812], ["N", 0.5, 0.0, 0.1812], ["N", 0.6667, 0.3333, 0.1812], ["N", 0.8333, 0.6667, 0.1812], ["N", 0.8333, 0.1667, 0.1812], ["Ga", 0.0, 0.5, 0.2233], ["Ga", 0.1667, 0.8333, 0.2233], ["Ga", 0.0, 0.0, 0.2233], ["Ga", 0.1667, 0.3333, 0.2233], ["Ga", 0.3333, 0.6667, 0.2233], ["Ga", 0.3333, 0.1667, 0.2233], ["Ga", 0.5, 0.5, 0.2233], ["Ga", 0.6667, 0.8333, 0.2233], ["Ga", 0.5, 0.0, 0.2233], ["Ga", 0.6667, 0.3333, 0.2233], ["Ga", 0.8333, 0.6667, 0.2233], ["Ga", 0.8333, 0.1667, 0.2233], ["N", 0.1667, 0.6667, 0.2371], ["N", 0.3333, 1.0, 0.2371], ["N", 0.1667, 0.1667, 0.2371], ["N", 0.3333, 0.5, 0.2371], ["N", 0.5, 0.8333, 0.2371], ["N", 0.5, 0.3333, 0.2371], ["N", 0.6667, 0.6667, 0.2371], ["N", 0.8333, 1.0, 0.2371], ["N", 0.6667, 0.1667, 0.2371], ["N", 0.8333, 0.5, 0.2371], ["N", 0.0, 0.8333, 0.2371], ["N", 1.0, 0.3333, 0.2371], ["H", 0.3333, 1.0, 0.259], ["H", 0.1667, 0.1667, 0.259], ["H", 0.3333, 0.5, 0.259], ["H", 0.5, 0.8333, 0.259], ["H", 0.6667, 0.6667, 0.259], ["H", 0.6667, 0.1667, 0.259], ["H", 0.8333, 0.5, 0.259], ["H", 0.0, 0.8333, 0.259], ["H", 1.0, 0.3333, 0.259], ["O", 0.3168, 0.904, 0.8849], ["Er", 0.5888, 0.6111, 0.7326], ["Al", 0.6784, 0.1521, 0.7098], ["O", 0.3184, 0.6691, 0.6445], ["Al", 0.0088, 0.833, 0.6558], ["Al", 0.681, 0.179, 0.9462], ["O", 0.1137, 0.3497, 0.7106], ["O", 0.6288, 0.0044, 0.6884], ["O", 0.2315, 0.5856, 0.7559], ["Al", 0.1522, 0.4619, 0.9484], ["Er", 0.8235, 0.8165, 0.7865], ["O", 0.9288, 0.3297, 0.8459], ["O", 0.604, 0.8047, 0.959], ["O", 0.8097, 0.1633, 0.6429], ["O", 0.5745, 0.9236, 0.9038], ["O", 0.9279, 0.6275, 0.7054], ["O", 0.8891, 0.0229, 0.6855], ["O", 0.5421, 0.528, 0.6438], ["O", 0.5459, 0.5207, 0.9588], ["Al", 0.1782, 0.8946, 0.7801], ["Al", 0.17, 0.0968, 0.9423], ["O", 0.4751, 0.6727, 0.8569], ["Er", 0.1436, 0.4662, 0.8172], ["Al", 0.749, 0.0059, 0.6642], ["O", 0.3216, 0.1505, 0.9627], ["O", 0.3169, 0.2689, 0.7], ["O", 0.9704, 0.4571, 0.6433], ["Er", 0.4419, 0.2527, 0.7423], ["Er", 0.7833, 0.0156, 0.9175], ["O", 0.6514, 0.312, 0.9591], ["Er", 0.6556, 0.9446, 0.7521], ["O", 0.9974, 0.2997, 0.7888], ["O", 0.2922, 0.398, 0.8156], ["O", 0.5243, 0.4336, 0.8436], ["Al", 0.9713, 0.0042, 0.8686], ["O", 0.5534, 0.9388, 0.8422], ["Al", 0.0991, 0.7681, 0.7121], ["O", 0.1506, 0.3182, 0.9631], ["O", 0.5237, 0.022, 0.9586], ["O", 0.0176, 0.5052, 0.9594], ["Al", 0.8074, 0.3182, 0.6549], ["O", 0.027, 0.9872, 0.6398], ["Er", 0.8839, 0.1394, 0.8202], ["Er", 0.9732, 0.3502, 0.7469], ["Al", 0.0504, 0.6716, 0.9467], ["O", 0.5678, 0.2924, 0.78], ["O", 0.5291, 0.7147, 0.7672], ["Al", 0.6138, 0.4198, 0.8745], ["O", 0.0952, 0.9346, 0.9211], ["O", 0.4517, 0.9214, 0.774], ["O", 0.6144, 0.4312, 0.7113], ["O", 0.1492, 0.7928, 0.7499], ["O", 0.8108, 0.1454, 0.9599], ["O", 0.0445, 0.9126, 0.7963], ["O", 0.9109, 0.6976, 0.9598], ["Er", 0.4981, 0.3391, 0.6676], ["Al", 0.2871, 0.3926, 0.7189], ["O", 0.203, 0.8107, 0.961], ["Al", 0.7919, 0.3684, 0.8366], ["O", 0.3359, 0.6655, 0.8086], ["O", 0.7026, 0.7217, 0.6916], ["O", 0.7772, 0.7999, 0.9233], ["Al", 0.4418, 0.5515, 0.8843], ["Al", 0.7332, 0.4484, 0.7785], ["O", 0.068, 0.9104, 0.8642], ["O", 0.8394, 0.7033, 0.642], ["O", 0.3227, 0.194, 0.6438], ["Al", 0.8578, 0.8708, 0.7045], ["Er", 0.4805, 0.3258, 0.9338], ["O", 0.3939, 0.4183, 0.7489], ["O", 0.4261, 0.8252, 0.7255], ["Al", 0.3406, 0.3164, 0.8414], ["O", 0.0574, 0.6812, 0.9085], ["Al", 0.7916, 0.4685, 0.7134], ["O", 0.1495, 0.8154, 0.6441], ["Al", 0.3772, 0.7315, 0.7741], ["Al", 0.5976, 0.668, 0.9348], ["O", 0.1166, 0.4164, 0.9117], ["Al", 0.2969, 0.6504, 0.7218], ["Er", 0.5021, 0.577, 0.8074], ["O", 0.1486, 0.3198, 0.6444], ["O", 0.2603, 0.2381, 0.9193], ["Er", 0.5596, 0.0867, 0.8794], ["O", 0.8222, 0.4284, 0.7481], ["O", 0.0036, 0.0018, 0.9615], ["O", 0.2904, 0.3818, 0.873], ["O", 0.667, 0.334, 0.642], ["O", 0.1791, 0.6581, 0.6978], ["O", 0.7902, 0.1552, 0.7367], ["O", 0.7896, 0.8455, 0.7398], ["Al", 0.6812, 0.6931, 0.6551], ["O", 0.792, 0.9494, 0.8674], ["O", 0.4449, 0.6406, 0.9156], ["Er", 0.422, 0.8161, 0.9361], ["O", 0.2694, 0.9254, 0.7041], ["O", 0.689, 0.5851, 0.7739], ["O", 0.2949, 0.6189, 0.9615], ["O", 0.7874, 0.4577, 0.8682], ["O", 0.1474, 0.5887, 0.8551], ["O", 0.5207, 0.1188, 0.7249], ["Er", 0.4669, 0.102, 0.8057], ["Al", 0.1608, 0.2901, 0.9], ["O", 0.6893, 0.7579, 0.8229], ["O", 0.2509, 0.9008, 0.8159], ["Er", 0.3714, 0.8641, 0.6719], ["O", 0.3773, 0.5647, 0.7046], ["O", 0.3149, 0.0516, 0.7638], ["O", 0.7351, 0.1916, 0.9099], ["O", 0.6366, 0.2071, 0.8365], ["O", 0.5246, 0.2584, 0.8933], ["O", 0.0169, 0.8787, 0.6931], ["Er", 0.9886, 0.4763, 0.8847], ["Al", 0.3685, 0.9508, 0.7371], ["O", 0.0065, 0.1259, 0.8965], ["Er", 0.1578, 0.4964, 0.6677], ["Al", 0.1443, 0.9959, 0.8293], ["Al", 0.6324, 0.8344, 0.8495], ["O", 0.6813, 0.8476, 0.6423], ["O", 0.8417, 0.4721, 0.8068], ["Er", 0.3314, 0.7828, 0.8464], ["Er", 0.1287, 0.1522, 0.6712], ["Al", 0.9321, 0.8444, 0.9403], ["O", 0.3131, 0.1502, 0.8316], ["Al", 0.144, 0.8577, 0.8931], ["O", 0.0398, 0.0901, 0.8356], ["O", 0.7823, 0.32, 0.6925], ["O", 0.573, 0.5173, 0.9], ["O", 0.7807, 0.9874, 0.7887], ["O", 0.484, 0.0089, 0.6411]]}, "definitions": "The barrier for holes is the channel's valence edge less the insulator's, and that for electrons is the insulator's conduction edge less the channel's. By our own rule, the glass's valence edge passes over one filled level for every 20 anions, which in oxides usually puts it 0.2 to 0.7 eV under the highest, and with nitrogen can put it further. Its conduction edge passes over up to as many empty levels that are spread over fewer than ten atoms.", "run_times": ["r²SCAN and HSE06 on the channel's crystal in our DFT code (4 atoms): 11 s on 16 vCPUs (Intel Xeon).", "melt, quench and vibrations of the glass with PET-MAD, 6 runs (110 atoms): 2,093 to 2,158 s each on 4 vCPUs (AMD EPYC).", "r²SCAN relaxation of the glass in our DFT code, 6 runs (110 atoms): 193 to 524 s each on 16 vCPUs (AMD EPYC, Intel Xeon).", "levels of the glass in our DFT code, once with HSE06 and twice with dielectric-dependent PBE0, 6 runs (110 atoms): 209 to 415 s each on 16 vCPUs (AMD EPYC, Intel Xeon).", "melt and quench of the insulator on the channel with PET-MAD, 10 runs (297 atoms): 701 to 1,843 s each on 16 vCPUs (AMD EPYC, Intel Xeon).", "r²SCAN relaxation of the stack in our DFT code, 10 runs (387 atoms): 411 to 1,306 s each on 16 vCPUs (Intel Xeon)."]}